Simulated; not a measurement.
{"formula": "K5TiCl8", "space_group": "Cmmm", "property": "effective masses", "method": {"name": "r²SCAN+U+rVV10 without spin–orbit coupling or phonons, as the bare bands' conductivity masses, averaged over each edge's carriers at 300 K", "program": "The DFT code and BoltzTraP2 26.3.1"}, "notes": ["A carrier's mass is the harmonic mean over directions.", "The distance to the next band is the least at one k-point, among the states within 0.1 eV of the edge.", "A density-of-states mass is that of one band with both spins which would hold as many carriers.", "The moments are held in their order, which a real crystal may have lost at 300 K. Another order, even of nearly the same energy, can halve or double a heavy mass.", "Values are capped at 50 mₑ. A heavier mass is only rough, and the interpolation's noise can make it far too light.", "These masses can depend strongly on the U, and with the same U two codes differed by a quarter in one of our tests. Real carriers in such a crystal may hop as small polarons, which are left out.", "Coordinates of k are in the reciprocal axes of the conventional cell.", "The remaining notes are on the crystal's structure and ground state.", "In our tests on five chlorides and bromides, the gap in r²SCAN with a U was up to 1.5 eV too narrow.", "r²SCAN+U+rVV10 can choose the wrong magnetic order, or give one to a crystal that really has none.", "A U can give moments to a compound with one d electron that really has none, as it does the metal SrVO₃, and VO₂, whose ions really pair."], "caution": "Some of these results are doubtful; see the notes after them.", "structure": {"cell": {"a": 8.721, "b": 12.229, "c": 8.662}, "sites": [["K", "2a", 0, 0, 0], ["K", "8m", 0.25, 0.25, 0.2492], ["Ti", "2d", 0, 0, 0.5], ["Cl", "4i", 0, 0.2479, 0], ["Cl", "4j", 0, 0.204, 0.5], ["Cl", "8o", 0.1995, 0, 0.3025]], "relaxed_in": "r²SCAN+U+rVV10 (U = 1.4 eV on Ti)", "starting_structure": "a calculated one, made by putting other elements into a structure from the Materials Project or the Crystallography Open Database and relaxing it with the learned potential PET-OMat"}, "values": {"electron_mass_mₑ": 27, "electron_masses_by_direction_mₑ": {"along c": 21, "along b": 28, "along a": 36}, "electron_density_of_states_mass_mₑ": 7.7, "effective_density_of_conduction_states_at_300_K_per_cm3": 5.4e+20, "conduction_bottom_at": "Γ", "distance_to_the_next_conduction_band_of_its_spin_eV": 0.0, "distance_to_the_conduction_bottom_of_the_other_spin_eV": 0.65, "hole_mass_mₑ": 30, "hole_masses_by_direction_mₑ": {"along b": 15, "along a": 32, "along c": "over 50"}, "hole_density_of_states_mass_mₑ": 8.7, "effective_density_of_valence_states_at_300_K_per_cm3": 6.4e+20, "valence_top_at": "zone-boundary point k = (0, 0, 0.5)", "distance_to_the_next_valence_band_of_its_spin_eV": 1.64, "distance_to_the_valence_top_of_the_other_spin_eV": 1.72}, "ground_state": {"method": "r²SCAN+U+rVV10", "program": "dft", "energy_above_hull_meV_per_atom": 47, "magnetic_order": "ferromagnetic", "kind_of_order_is_decided_in_this_method": false}, "notes_on_the_results": {"notes": ["The valence band comes within 0.02 eV of its top at Γ too.", "Holes, whose edge lies at the zone-boundary point k = (0, 0, 0.5): 15.4 mₑ along b, 32.3 along a and 390 along c, with a harmonic mean of 30.4. Their band comes within 0.02 eV of that edge at Γ, where the gap counts as direct. Their density-of-states mass, that of one band with both spins which would hold as many carriers as all their valleys do, is 8.66 mₑ. At the edge's own wavevector, the next band of its spin lies 1.71 eV lower. Among the states within 0.1 eV of the edge, that vertical distance falls to about 1.64 eV. The other spin's edge lies about 1.72 eV lower.", "The remaining notes are on the crystal's structure and ground state.", "The magnetic order is undecided, since the lowest states are too close to rank with confidence. The spins lie 7.5 Å or more apart and hardly couple, so they would be paramagnetic at all but the lowest temperatures.", "The gap depends on the order: in r²SCAN+U+rVV10 and on the same k-points, another state, with opposed spins and no net moment, has a gap that is 0.07 eV wider."], "on_the_method": {"known_error": "We have no test on magnets or on bands as narrow as its electrons' and holes', whose masses depend strongly on the functional and the U, and whose real carriers often hop as small polarons."}}, "run_times": {"this_property": ["r²SCAN+U+rVV10 single point with band energies, 4 runs (14 atoms, 90 k-points, spin-polarised): from 16 s (bands at 32 k-points) to 3.8 min (bands at 320 k-points) on 16 vCPUs, summing to 5.8 min.", "BoltzTraP2, band interpolation and Boltzmann transport (14 atoms, 3 bands, 65 irreducible k-points): 2 s on 4 vCPUs (AMD EPYC).", "Together these used 93 vCPU-minutes."]}}